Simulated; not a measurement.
{"formula": "KInSiS4", "space_group": "Cmcm", "property": "orbital make-up of the electronic states", "method": {"name": "r²SCAN+rVV10, with Löwdin's projections of the states", "program": "our DFT code", "known_error": "In our tests on 61 crystals, our DFT code and VASP agreed within 0.05 eV on a centre and 1 point on a share nine times in ten, but another choice of orbitals often changes a share by 10 to 60% of itself, and typically moves a centre by 0.1 eV, or by 0.3 for an early metal's d and 0.7 for a metal's p."}, "notes": ["Our DFT code projects the states on free atoms' orbitals, made orthogonal by Löwdin's method, and our own script averages over energy, so counts and shares are approximate.", "A shell's centre is the mean energy of the middle 80% of its filled states, over all its element's atoms, and its marks are the means around their 10% and 90% points. Its count includes its share of the bonds, so a formally empty shell has one too.", "Energies are from the valence-band top, and states are counted down to −17 eV. A shell may have gaps between its marks, so its centre is a mean and needn't be a level. Weight in a distant band can pull a mark far out, and the centre too.", "The shares of the highest filled and the lowest empty state are means over any states that are degenerate with them. Those within 0.3 eV can differ, since a flatter band nearby can outweigh that state.", "The rest of the states lies in shells that aren't named, such as most elements' outer s, or in no orbital, as between the atoms. Most metals' empty p shells aren't projected on, so their neighbours' counts and shares take in part of that weight.", "These states are calculated without spin–orbit coupling, which would split In 5p.", "The remaining notes are on the crystal's structure and ground state.", "The gap in r²SCAN+rVV10 is typically 20 to 30% too narrow, by our tests."], "structure": {"cell": {"a": 8.342, "b": 12.173, "c": 7.359}, "sites": [["K", "4a", 0, 0, 0], ["In", "4c", 0, 0.3738, 0.25], ["Si", "4c", 0, 0.6344, 0.25], ["S", "8f", 0, 0.2563, 0.5234], ["S", "8g", 0.2005, 0.5258, 0.25]], "relaxed_in": "r²SCAN+rVV10", "starting_structure": "a calculated one from the Alexandria database"}, "values": {"filled_shells": {"K 3p": {"electrons_per_atom": 6.0, "centre_eV": -13.23, "lower_mark_eV": -13.5, "upper_mark_eV": -12.8}, "In 5s": {"electrons_per_atom": 0.9, "centre_eV": -6.24, "lower_mark_eV": -13.1, "upper_mark_eV": -3.9}, "In 5p": {"electrons_per_atom": 1.5, "centre_eV": null, "lower_mark_eV": null, "upper_mark_eV": -1.8}, "Si 3p": {"electrons_per_atom": 2.2, "centre_eV": null, "lower_mark_eV": null, "upper_mark_eV": -3.3}, "S 3p": {"electrons_per_atom": 4.8, "centre_eV": -2.31, "lower_mark_eV": -5.2, "upper_mark_eV": -0.7}}, "shares_within_0.3_eV_of_the_valence_band_top_percent": {"S 3p": 99, "the rest": 1}, "shares_within_0.3_eV_of_the_conduction_band_bottom_percent": {"In 5s": 37, "S 3p": 20, "Si 3p": 8, "In 5p": 6, "the rest": 29}, "shares_of_the_highest_filled_state_percent": {"S 3p": 99, "the rest": 1}, "shares_of_the_lowest_empty_state_percent": {"In 5s": 34, "S 3p": 16, "Si 3p": 7, "In 5p": 6, "the rest": 36}}, "ground_state": {"method": "r²SCAN+rVV10", "program": "our DFT code", "energy_above_hull_meV_per_atom": 64, "magnetic_order": "none"}, "notes_on_the_results": {"notes": ["Part of In 5p lies far down, among the s bands, which pull its lower mark down to −13.3 eV, and can pull its centre too, which comes out at −5.53 eV, so neither is given as a value.", "Part of Si 3p lies far down, among the s bands, which pull its lower mark down to −12.6 eV, and can pull its centre too, which comes out at −6.71 eV, so neither is given as a value.", "The highest energy at which K 3p holds most of the states is −13.06 eV, and the next band begins 0.25 eV above that."]}, "run_times": {"this_property": ["Our DFT code, r²SCAN+rVV10 single point with density of states (14 atoms, 4×4×4 k-mesh, 8×8×8 k-mesh for the density of states): 31 s on 16 vCPUs (Intel Xeon)."]}}